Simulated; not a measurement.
{"formula": "Y3Ir2Ga", "space_group": "P4/mmm", "property": "relaxed structure and formation energy", "method": {"name": "r²SCAN", "program": "our DFT code", "known_error": "On alloys and other crystals with few anions or none in our tests, it missed measured formation enthalpies by 0.05 eV per atom and volumes by 1.5% on average. Its competing phases and elements may have used any of our builds. Put on one zero, their energies agreed within 0.13 meV per atom in nine of ten, but about one magnetic run in fifty ended in another state."}, "notes": ["The values with spin–orbit coupling rest on a further run, with no atom moved. All the others leave it out. In our tests on six compounds, our DFT code and VASP differed by 0.01 eV per atom on average in the coupling's effect on the formation energy.", "The hull is built from a list of measured and predicted phases of these elements, in the same method. Most of those were relaxed by a learned potential and then loosely by DFT, which in a few left the potential's cell as it was.", "In our tests the cohesive energies of 22 transition metals missed by 0.4 eV per atom on average, and a compound carries its elements' errors in proportion.", "The states at the Fermi level are averaged over about 0.1 eV.", "A label such as Y1 counts that element's sites, in the structure's order.", "The formation energy is relative to hcp Y (ferromagnetic in r²SCAN, unlike the real metal; the moments lower that metal by about 40 meV per Y atom), fcc Ir and α-Ga.", "Our list of phases has no other structure of this formula, so none was compared."], "caution": "Some of these results are doubtful; see the notes after them.", "values": {"formation_energy_eV_per_atom": -0.804, "energy_above_hull_meV_per_atom": 79, "cohesive_energy_eV_per_atom": 5.71, "band_gap_eV": 0.0, "states_at_fermi_level_per_eV_per_atom": 0.42, "unenhanced_sommerfeld_coefficient_mJ_per_K2_per_mol_of_atoms": 1.0, "density_g_per_cm3": 9.55, "volume_Å3_per_atom": 20.88, "magnetic_order": "none", "formation_energy_with_spin_orbit_eV_per_atom": -0.787, "band_gap_with_spin_orbit_eV": 0.0, "states_at_fermi_level_with_spin_orbit_per_eV_per_atom": 0.44, "dimensions_of_bonding": 3, "is_polar": false, "nearest_neighbours_Å": {"Y–Ir": 2.94, "Y–Ga": 3.08}, "neighbours": {"Y1": "8 Ir at 2.99 Å and 6 Y (2 at 3.32 and 4 at 3.48 Å)", "Y2": "4 Ir at 2.94 Å, 4 Ga at 3.08 Å and 5 Y (1 at 3.32 and 4 at 3.48 Å)", "Ir": "8 Y (4 at 2.94 and 4 at 2.99 Å), 5 Ir (1 at 3.41 and 4 at 3.48 Å) and 1 Ga at 3.47 Å", "Ga": "8 Y at 3.08 Å, 2 Ir at 3.47 Å and 4 Ga at 3.48 Å"}, "lowest_mixture_of_other_formulas": [{"formula": "Y3Ir2Ga2", "space_group": "Pbcm", "share_of_atoms": 0.5, "formation_energy_eV_per_atom": -0.908, "structure_is_from": "Alexandria"}, {"formula": "Y5Ir3", "space_group": "P4/ncc", "share_of_atoms": 0.381, "formation_energy_eV_per_atom": -0.832, "structure_is_from": "the Materials Project"}, {"formula": "Y2Ir2Ga", "space_group": "Immm", "share_of_atoms": 0.119, "formation_energy_eV_per_atom": -0.942, "structure_is_by_analogy": true}], "energy_above_that_mixture_meV_per_atom": 79}, "structure": {"cell": {"a": 3.479, "c": 10.351}, "sites": [["Y", "1a", 0, 0, 0], ["Y", "2g", 0, 0, 0.321], ["Ir", "2h", 0.5, 0.5, 0.1647], ["Ga", "1d", 0.5, 0.5, 0.5]], "relaxed_in": "r²SCAN", "before_relaxation": {"source": "a guess, made by putting other elements into a known structure and scaling its cell", "space_group": "P4/mmm", "cell": {"a": 3.268, "c": 11.858}, "sites": [["Y", "1a", 0, 0, 0], ["Y", "2g", 0, 0, 0.2923], ["Ir", "2h", 0.5, 0.5, 0.1499], ["Ga", "1d", 0.5, 0.5, 0.5]]}}, "notes_on_the_results": {"notes": ["DFT reaches this structure both by itself and after a learned potential has taken the relaxation's first steps. No distortion of lower symmetry was looked for, except any that an order of spins or orbitals brings, so the crystal may be unstable against one.", "The crystal's relaxation moved far from the starting structure.", "No lower state came from starting with parallel or opposed spins. The first, coarse run had moments, which died in the relaxation."]}, "run_times": {"relaxation_and_ground_state": ["The learned potential PET-MAD, first guess at the structure, which DFT may not use (6 atoms): 15 s on 4 vCPUs (AMD EPYC).", "Our DFT code, r²SCAN single point, 12 runs: from 6 s (6 atoms, 256 k-points, light settings) to 23 s (12 atoms, 128 k-points, spin-polarised, light settings) on 4 vCPUs (AMD EPYC), summing to 2.8 min.", "Our DFT code, r²SCAN relaxation, 3 runs (6 atoms): from 7 s (726 k-points, 5 steps) to 11 s (288 k-points, spin-polarised, 6 steps) on 16 vCPUs (AMD EPYC), summing to 28 s.", "Our DFT code, r²SCAN relaxation, 2 runs (6 atoms, 128 k-points): 8 s (2 steps) and 21 s (9 steps) on 4 vCPUs (AMD EPYC).", "Our DFT code, r²SCAN single point with band energies (6 atoms, 384 k-points, bands at 168 k-points): 13 s on 4 vCPUs (AMD EPYC).", "Our DFT code, r²SCAN single point with density of states (6 atoms, 144 k-points, 1,152-point k-mesh for the density of states): 10 s on 4 vCPUs (AMD EPYC).", "Our DFT code, r²SCAN+SOC single point with density of states (6 atoms, 144 k-points, 1,152-point k-mesh for the density of states): 15 s on 16 vCPUs (AMD EPYC).", "Together these used 27 vCPU-minutes."]}}